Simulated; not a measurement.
{"formula": "Ti4Ru5Ga", "space_group": "P4/mmm", "property": "relaxed structure and formation energy", "method": {"name": "r²SCAN", "program": "dft", "known_error": "On alloys and other crystals with few anions or none in our tests, it missed measured formation enthalpies by 0.05 eV per atom and volumes by 1.5% on average. Its competing phases and elements may have used any of our builds. Put on one zero, their energies agreed within 0.13 meV per atom in nine of ten, but about one magnetic run in fifty ended in another state."}, "notes": ["A learned potential took the relaxation's first steps, and DFT finished it. No distortion of lower symmetry was looked for, except any that an order of spins or orbitals brings, so the crystal may be unstable against one.", "The hull is built from a list of measured and predicted phases of these elements, in the same method. Most of those were relaxed by a learned potential and then loosely by DFT, which in a few left the potential's cell as it was.", "In our tests the cohesive energies of 22 transition metals missed by 0.4 eV per atom on average, and a compound carries its elements' errors in proportion.", "The states at the Fermi level are averaged over about 0.1 eV.", "A label such as Ti1 counts that element's sites, in the structure's order.", "The formation energy is relative to ω-Ti (lower in r²SCAN than its usual form), hcp Ru and α-Ga.", "Our list of phases has no other structure of this formula, so none was compared."], "structure": {"cell": {"a": 3.064, "c": 15.16}, "sites": [["Ti", "2g", 0, 0, 0.1022], ["Ti", "2g", 0, 0, 0.3064], ["Ru", "1c", 0.5, 0.5, 0], ["Ru", "2h", 0.5, 0.5, 0.2009], ["Ru", "2h", 0.5, 0.5, 0.4012], ["Ga", "1b", 0, 0, 0.5]], "relaxed_in": "r²SCAN", "before_relaxation": {"source": "a calculated one from the Open Quantum Materials Database", "space_group": "P4/mmm", "cell": {"a": 3.075, "c": 15.218}, "sites": [["Ti", "2g", 0, 0, 0.1022], ["Ti", "2g", 0, 0, 0.3063], ["Ru", "1c", 0.5, 0.5, 0], ["Ru", "2h", 0.5, 0.5, 0.2006], ["Ru", "2h", 0.5, 0.5, 0.4004], ["Ga", "1b", 0, 0, 0.5]]}}, "values": {"formation_energy_eV_per_atom": -0.784, "energy_above_hull_meV_per_atom": 12, "cohesive_energy_eV_per_atom": 6.09, "band_gap_eV": 0.0, "states_at_fermi_level_per_eV_per_atom": 0.21, "unenhanced_sommerfeld_coefficient_mJ_per_K2_per_mol_of_atoms": 0.5, "density_g_per_cm3": 8.94, "volume_Å3_per_atom": 14.23, "magnetic_order": "none", "dimensions_of_bonding": 3, "is_polar": false, "nearest_neighbours_Å": {"Ti–Ru": 2.6, "Ru–Ga": 2.63}, "neighbours": {"Ti1": "8 Ru (4 at 2.63 and 4 at 2.66 Å) and 6 Ti (4 at 3.06 and 2 at 3.10 Å)", "Ti2": "8 Ru (4 at 2.60 and 4 at 2.69 Å), 1 Ga at 2.93 Å and 5 Ti (4 at 3.06 and 1 at 3.10 Å)", "Ru1": "8 Ti at 2.66 Å and 6 Ru (2 at 3.05 and 4 at 3.06 Å)", "Ru2": "8 Ti (4 at 2.63 and 4 at 2.69 Å) and 6 Ru (1 at 3.04, 1 at 3.05 and 4 at 3.06 Å)", "Ru3": "4 Ti at 2.60 Å, 4 Ga at 2.63 Å and 6 Ru (1 at 2.99, 1 at 3.04 and 4 at 3.06 Å)", "Ga": "8 Ru at 2.63 Å, 2 Ti at 2.93 Å and 4 Ga at 3.06 Å"}, "lowest_mixture_of_other_formulas": [{"formula": "Ti5Ru6Ga", "space_group": "Immm", "share_of_atoms": 0.6, "formation_energy_eV_per_atom": -0.806, "structure_is_from": "Alexandria"}, {"formula": "Ti3Ru4Ga", "space_group": "R-3m", "share_of_atoms": 0.4, "formation_energy_eV_per_atom": -0.781, "structure_is_by_analogy": true}], "energy_above_that_mixture_meV_per_atom": 12}, "notes_on_the_results": {"notes": ["The relaxed crystal is itself among the listed phases, one from OQMD.", "No lower state came from starting with parallel spins."]}, "run_times": {"relaxation_and_ground_state": ["The learned potential PET-MAD, first guess at the structure, which DFT may not use (10 atoms): 15 s on 4 vCPUs (AMD EPYC).", "r²SCAN single point, 5 runs (10 atoms): from 11 s (256 k-points, light settings) to 19 s (676 k-points) on 4 vCPUs (AMD EPYC), summing to 79 s.", "r²SCAN relaxation (10 atoms, 288 k-points, 5 steps): 7 s on 16 vCPUs (AMD EPYC).", "r²SCAN single point with band energies (10 atoms, 324 k-points, bands at 162 k-points): 8 s on 16 vCPUs (AMD EPYC).", "Together these used 10 vCPU-minutes."]}}